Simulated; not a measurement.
{"formula": "AgNi2S3", "space_group": "P-3m1", "property": "Bader charges", "method": {"name": "r²SCAN, with Bader's analysis of the density", "program": "our DFT code", "known_error": "In our tests on over 100 crystals, our DFT code's and VASP's mean charges of an element differed by 0.01 e in the median, and by about 0.3 e at most, in perchlorates, where our DFT code's match a calculation with all the electrons."}, "notes": ["Sites are numbered by element in the order of the structure's list, and are given only where an element's atoms differ by 0.05 e or more.", "A Bader charge is not an oxidation state: in a salt it's usually smaller, and in an alloy it also counts how the atoms share the space.", "Our own script averages the atoms' charges, and gives any maximum of the density on a bond between two like atoms of a non-metal or metalloid to those atoms.", "Electrons between the atoms, as in an electride, count as an atom's unless the density has a maximum there.", "The remaining notes are on the crystal's structure and ground state.", "r²SCAN puts Cu's and Ag's filled d levels too high, so such a compound's gap is typically 0.6 to 1.1 eV too narrow, and can close."], "structure": {"cell": {"a": 6.632, "c": 5.128}, "sites": [["Ag", "2d", "1/3", "2/3", 0.3742], ["Ni", "1a", 0, 0, 0], ["Ni", "3e", 0.5, 0, 0], ["S", "6i", 0.1735, 0.8265, 0.7827]], "relaxed_in": "r²SCAN", "starting_structure": "a calculated one from the Alexandria database"}, "values": {"mean_charges_e": {"Ag": 0.39, "Ni": 0.58, "S": -0.52}, "charges_of_unlike_sites_e": {"Ni1": 0.74, "Ni2": 0.53}, "mean_basin_volumes_Å3": {"Ag": 18.9, "Ni": 10.2, "S": 19.5}}, "ground_state": {"method": "r²SCAN", "program": "our DFT code", "energy_above_hull_meV_per_atom": 31, "magnetic_order": "none"}, "run_times": {"this_property": ["Our DFT code, r²SCAN single point with Bader charges (12 atoms, 576 k-points): 42 s on 4 vCPUs (AMD EPYC)."]}}